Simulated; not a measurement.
{"formula": "TlSn2Br6", "space_group": "C2/m", "property": "optical response and colour of a metal", "method": {"name": "r²SCAN+rVV10", "program": "dft", "known_error": "In our tests on 21 metals, its reflectance near 633 nm missed the measured one by 4 percentage points in the median, but by 19 to 28 in copper, TiN and AuAl₂, and in an earlier test by 38 in VN."}, "notes": ["The spectrum is that of independent particles, without local fields or spin–orbit coupling. The free electrons' damping isn't calculated, but taken as 0.1 eV. The transitions between bands are smeared by 0.1 eV, and their lifetimes, which would smooth peaks and dips, are left out.", "A reflectance is a flat surface's at normal incidence, and the colour is that of its mirror reflection in daylight. They and ε are means over polarisations. The film is free-standing and has that mean ε, and the sunlight is AM1.5G. The sphere is far smaller than the wavelength, and a value for a range is a mean over photon energy. The dip is the lowest clear local minimum from 390 to 750 nm, and its place is only rough.", "The lowest plasmon is taken as the first energy at which ε₁ rises through zero with an ε₂ under 2, or under 5 if that zero is sharp. The strongest peak of energy loss can lie far higher."], "caution": "Some of these results are doubtful; see the notes after them.", "values": {"unscreened_plasma_energy_of_free_electrons_eV": 2.74, "least_unscreened_plasma_energy_over_polarisations_eV": 0.13, "polarisation_of_plasmon_and_onset": "in the direction in which the crystal conducts best", "lowest_plasmon_eV": 2.22, "interband_onset_eV": 3.51, "width_of_clear_window_above_plasmon_eV": 1.29, "reflectance_percent": {"450 nm": 12, "550 nm": 15, "633 nm": 31, "650 nm": 34}, "permittivity_at_633_nm": {"ε1": 3.1, "ε2": 0.52}, "dip_in_reflectance": {"wavelength_nm": 480, "reflectance_percent": 12}, "interband_ε2": {"0.5 eV": 0.0, "0.75 eV": 0.0, "1 eV": 0.06, "1.25 eV": 0.29, "1.5 eV": 0.39, "2 eV": 0.48, "3 eV": 0.68, "5 eV": 3.9}, "colour_CIELAB": {"L*": 49, "a*": 17, "b*": 13, "C*": 21}, "sunlight_absorbed_by_an_opaque_piece_percent": 70, "daylight_through_a_10_nm_film_percent": 91, "width_of_hyperbolic_range_eV": 1.73, "absorption_of_a_small_sphere_in_water_um2_per_um3": {"400 to 700 nm": 8.3, "700 to 1350 nm": 15}, "mean_interband_ε2_from_800_to_2500_nm": 0.15}, "structure": {"cell": {"a": 13.392, "b": 5.458, "c": 10.313, "beta": 122.02}, "sites": [["Tl", "2a", 0, 0, 0], ["Sn", "4i", 0.197, 0, 0.6742], ["Br", "4i", 0.0067, 0, 0.6862], ["Br", "4i", 0.2897, 0, 0.367], ["Br", "4i", 0.3422, 0, 0.9732]], "relaxed_in": "r²SCAN+rVV10", "starting_structure": "a calculated one from the Alexandria database"}, "ground_state": {"method": "r²SCAN+rVV10", "program": "dft", "energy_above_hull_meV_per_atom": 91, "magnetic_order": "none"}, "notes_on_the_results": {"notes": ["The free electrons' plasma energy is 2.74 eV (4.7 along b, 0.2 at 12° from c and 0.1 at 44° from a). The plasmon is given for light polarised in the direction in which the crystal conducts best. With the transitions between bands, the lowest plasmon lies at 2.22 eV, where that polarisation's ε₁ rises through zero and ε₂, with the free electrons' part, is 0.97.", "Up to 8 eV, the mean ε₂ of the transitions between bands has a local peak of 7.0 at 6.1 eV. For light polarised in the direction in which the crystal conducts best, the ε₂ of the transitions between bands first reaches 1 at 3.51 eV. It stays under 1 from the plasmon up to 3.51 eV, which is a clear window of 1.29 eV.", "At 633 nm, by axis, ε is −1.3 + 0.68i along b, 5.0 + 0.40i at 18° from a and 5.5 + 0.49i at 50° from c. Depending on the polarisation, the reflectance runs from 15 to 62%, a contrast of 47 points.", "Between 0.5 and 5 eV, a small sphere of it in water absorbs with its most prominent peak at 1.73 eV, where its cross-section for each volume is 68 μm² per μm³ and ε is −3.4 + 0.88i for the polarisation that absorbs most. The sphere's plasmon needs ε₁ near −3.5 and a small ε₂.", "From 0.3 eV, the lowest energy that is looked at, to 2.03 eV the crystal is hyperbolic: ε₁ is negative for one polarisation and positive for another, and in both larger in size than ε₂. The loss matters least at 0.96 eV, where ε is −20 + 2.6i along b and 5.1 + 0.01i nearly perpendicular to the ab plane. Its upper end is set by the negative ε₁, and just beyond it ε is −0.78 + 0.78i along b.", "Local fields would change ε most for light polarised perpendicular to its layers. Its free electrons move almost only along one direction. Such a metal often opens a gap by a Peierls distortion, which needs a larger cell or less symmetry than the relaxation allows.", "The remaining notes are on the crystal's structure and ground state.", "The crystal's relaxation moved far from the starting structure.", "In our runs, under 1% of the halogen-rich crystals that began from a measured structure were metals without moments. So the real crystal may distort, split its valences or take moments, and have a gap, though HSE06 seldom opened one in such a metal's own structure."]}, "run_times": {"this_property": ["r²SCAN+rVV10 single point with independent-particle optics (9 atoms, 200 k-points, 100-point k-mesh for the optics, 127 bands, k·p interpolation between the k-points): 35 s on 16 vCPUs (Intel Xeon)."]}}